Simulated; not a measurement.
{"formula": "BeSiAsP", "space_group": "I2_12_12_1", "property": "Seebeck coefficient against doping and temperature", "of": {"carriers": "electrons"}, "method": {"name": "Boltzmann equation at a constant relaxation time, on HSE06's bands with spin–orbit coupling, as our own script fitted them to its levels and r²SCAN's", "program": "The DFT code and BoltzTraP2 26.3.1", "known_error": "In our only tests with gaps over 1 eV in r²SCAN, on three oxides and TiCoSb, whose gaps reach 2.2 eV, it fell short of all 14 measured coefficients, typically by a third."}, "notes": ["BoltzTraP2 interpolated the bands from 439 k-points that symmetry leaves distinct, and misses further points near the edges by about 2 meV.", "Each mass is that of one parabolic band with as many electrons and the same conductivity or Seebeck coefficient.", "The values without an axis are for grains of all orientations side by side.", "While one sign of carrier conducts, the coefficient depends on how the relaxation time changes with energy, and not on its length. The second set of values has scattering in proportion to the density of states, which in doped crystals missed measurements by more, nearly always falling short, and sometimes had the wrong sign.", "Doping only moves the Fermi level in the static crystal's bands, which is crude at 10²¹ per cm³. Phonon drag and polarons are left out, and whether the crystal can be so doped or so heated isn't calculated.", "The remaining notes are on the crystal's structure and ground state.", "The gap in r²SCAN is typically 20 to 30% too narrow, by our tests."], "caution": "Some of these results are doubtful; see the notes after them.", "values": {"net_doping_per_cm3": [1e+18, 1e+19, 1e+20, 1e+21], "seebeck_coefficient_microvolt_per_K": {"300 K": [-366, -182, -71, null], "600 K": [-478, -286, -138, -66], "900 K": [-559, -365, -197, -95]}, "seebeck_coefficient_with_scattering_by_density_of_states_microvolt_per_K": {"300 K": [-307, -129, -20, null], "600 K": [-400, -208, -59, -17], "900 K": [-461, -266, -99, -30]}, "seebeck_coefficient_by_axis_microvolt_per_K": {"a": {"300 K": [-367, -183, -78, null], "600 K": [-488, -297, -153, -72], "900 K": [-578, -384, -216, -102]}, "b": {"300 K": [-366, -182, -82, null], "600 K": [-491, -301, -160, -76], "900 K": [-587, -393, -225, -106]}, "c": {"300 K": [-365, -180, -61, null], "600 K": [-467, -274, -117, -47], "900 K": [-534, -339, -166, -72]}}, "conductivity_over_relaxation_time_1e18_per_ohm_m_s": {"300 K": [0.079, 0.76, 6.6, null], "600 K": [0.072, 0.7, 6.5, 52], "900 K": [0.066, 0.66, 6.2, 52]}, "conductivity_over_relaxation_time_by_axis_1e18_per_ohm_m_s": {"a": {"300 K": [0.06, 0.59, 5.3, null], "600 K": [0.057, 0.56, 5.5, 58], "900 K": [0.056, 0.56, 5.6, 57]}, "b": {"300 K": [0.051, 0.49, 4.5, null], "600 K": [0.048, 0.47, 4.8, 55], "900 K": [0.049, 0.49, 5.0, 55]}, "c": {"300 K": [0.13, 1.2, 9.9, null], "600 K": [0.11, 1.1, 9.1, 45], "900 K": [0.094, 0.92, 8.0, 44]}}, "undoped_seebeck_coefficient_microvolt_per_K": {"900 K": -15}, "undoped_seebeck_coefficient_with_scattering_by_density_of_states_microvolt_per_K": {"900 K": -503}, "undoped_seebeck_coefficient_by_axis_microvolt_per_K": {"a": {"900 K": 77}, "b": {"900 K": 147}, "c": {"900 K": -202}}, "undoped_conductivity_over_relaxation_time_1e18_per_ohm_m_s": {"900 K": 0.00066}, "undoped_conductivity_over_relaxation_time_by_axis_1e18_per_ohm_m_s": {"a": {"900 K": 0.00062}, "b": {"900 K": 0.00057}, "c": {"900 K": 0.0008}}, "undoped_carriers_of_each_sign_per_cm3": {"900 K": 5300000000000000.0}, "fermi_level_above_the_conduction_band_bottom_eV": {"300 K": [-0.04, 0.03, 0.18, null], "600 K": [-0.15, -0.02, 0.16, 0.49], "900 K": [-0.29, -0.1, 0.12, 0.47]}, "conductivity_mass_in_electron_masses": {"300 K": [0.36, 0.37, 0.43, null], "600 K": [0.39, 0.4, 0.44, 0.54], "900 K": [0.43, 0.43, 0.45, 0.54]}, "seebeck_mass_in_electron_masses": {"300 K": [0.37, 0.38, 0.52, null], "600 K": [0.44, 0.46, 0.59, 1.1], "900 K": [0.56, 0.57, 0.67, 1.1]}, "highest_power_factor_over_relaxation_time_1e10_W_per_m_K2_s": {"300 K": 6.2, "600 K": 23, "900 K": 47}, "doping_at_that_power_factor_per_cm3": {"300 K": 1e+21, "600 K": 1e+21, "900 K": 1e+21}, "seebeck_coefficient_at_that_power_factor_microvolt_per_K": {"300 K": -35, "600 K": -66, "900 K": -95}, "with_a_coefficient_of_at_least_100_microvolt_per_K": {"highest_power_factor_over_relaxation_time_1e10_W_per_m_K2_s": {"300 K": 2.8, "600 K": 16, "900 K": 45}, "doping_at_that_power_factor_per_cm3": {"300 K": 4e+19, "600 K": 3e+20, "900 K": 9e+20}, "seebeck_coefficient_at_that_power_factor_microvolt_per_K": {"300 K": -101, "600 K": -100, "900 K": -100}}, "gap_of_these_bands_eV": 1.46}, "structure": {"cell": {"a": 5.221, "b": 5.233, "c": 10.416}, "sites": [["Be", "4c", 0, 0.25, 0.119], ["Si", "4c", 0, 0.25, 0.6213], ["As", "4a", 0.7692, 0, 0.25], ["P", "4b", 0.25, 0.0107, 0]], "relaxed_in": "r²SCAN", "starting_structure": "a calculated one from the Open Quantum Materials Database"}, "ground_state": {"method": "r²SCAN", "program": "dft", "energy_above_hull_meV_per_atom": 8, "magnetic_order": "none"}, "notes_on_the_results": {"notes": ["The bands are r²SCAN's, corrected by a fit to HSE06's own levels at 63 k-points. Near the edges the fit misses a point that is left out of it by about 2 meV, on average.", "The bands have a gap of 1.46 eV, against a gap of 1.10 eV in r²SCAN with spin–orbit coupling.", "Within 0.3 eV of their bottom, the conduction bands have minima at the zone-boundary point k = (0, 0, 1) (one valley) and at Γ (one valley, 0.20 eV higher). Here k is in the reciprocal axes of the conventional cell. Valleys with a barrier of under 15 meV between them count as one.", "The undoped values hang on the gap, and the coefficient above all on the assumption that electrons and holes have the same relaxation time. At 900 K they hold only for a perfect crystal, since a real one's defects can outnumber so few carriers. At 300 and 600 K the gap is too wide for the sums to give them.", "A null Seebeck coefficient at one doping is where the Fermi level would lie over 0.5 eV beyond the gap, which wasn't calculated.", "The highest power factor is sought among the dopings of 10¹⁷ to 10²¹ per cm³ that give the coefficient the carriers' own sign, and leave the Fermi level within 0.5 eV of the gap. At 300, 600 and 900 K it is still rising at one of those limits. At 300, 600 and 900 K its coefficient is under 100 μV/K in size, so the carriers' own conduction of heat would leave a poor thermoelectric."]}, "run_times": {"this_property": ["r²SCAN+SOC single point with band energies, 5 runs (8 atoms, 72 k-points): from 9 s (bands at 42 k-points) to 26 s (bands at 174 k-points) on 16 vCPUs (AMD EPYC), summing to 83 s.", "r²SCAN+SOC single point with band energies (8 atoms, 72 k-points, bands at 15 k-points): 17 s on 4 vCPUs (AMD EPYC).", "Gaussian-process model of a hybrid's correction to the bands, 3 runs: 2 s each on 4 vCPUs (AMD EPYC), summing to 6 s.", "HSE06+SOC single point with band energies, 2 runs (8 atoms, 48 k-points, light settings): 70 s (bands at 20 k-points) and 1.7 min (bands at 28 k-points) on 16 vCPUs (AMD EPYC).", "BoltzTraP2, band interpolation and Boltzmann transport (8 atoms, 14 bands, 439 irreducible k-points): 21 s on 4 vCPUs (AMD EPYC).", "BoltzTraP2, band interpolation and search for valleys (8 atoms, 14 bands, 439 irreducible k-points): 19 s on 4 vCPUs (AMD EPYC).", "Together these used 72 vCPU-minutes."]}}